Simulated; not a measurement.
{"material": "amorphous SiO₂/largely crystalline HfO₂ with an oxide layer of 50% Nd and 50% U, at 3.6×10¹⁴ cations/cm²", "family": "thinner and thicker dipole layers between amorphous silica and largely crystalline hafnia", "design": {"dopant": "U", "codopant": "Nd", "share": 50, "cations": 4}, "added_cations_1e14_per_cm2": {"Nd": 1.81, "U": 1.81}, "method": "Learned potentials made this structure. NEP89 quenched the two films, and PET-MAD relaxed them, and then, with every mass set to 25 u, melted the middle of the stack at 5000 K, held it at 3200 K for 4.5 ps, cooled it to 1400 K in 9 ps and then to 100 K, and relaxed it. r²SCAN in our DFT code at 500 eV (PAW, Γ point, dipole correction) then relaxed it for up to 12 steps, towards 0.12 eV/Å. Atoms tagged 0 stayed where the potentials put them, and those tagged 2 moved as one body. The undoped stacks' and crystalline oxides' values were calculated beforehand in our DFT code, with the same PAW files. A threshold shift is the vacuum step of a blank, which is the same stack with a layer of HfO₂, less this stack's. The learned potential is poor for open 4f shells, so it melted La in place of Nd, and only the DFT relaxation tells the two apart. There Nd is trivalent, with its 4f electrons held in the core, so their levels are left out of the gap. The blank's layer has as many cations as this one. What HSE06 adds to the blank is taken from a blank with eight. No cell was tested for whether bonds still join the silica to the hafnia.", "check_against_measurements": "At this dose the method failed its check. With La, Al and Y, mean shifts from the blank were 0.165 V off, where predicting no shift gives 0.166, though the three came out in the measured order. From the stack with no layer, which wasn't the check's zero, they were 0.05 V off. The measured values were interpolated or scaled from other doses, and the other elements and quantities are unchecked at this one. No measured shift was compared for Nd. No measured shift was compared for U.", "limits": "There is no silicon channel, gate metal or fixed charge, and the layer was put at the interface by hand. The potentials have no explicit long-range electrostatics. PET-MAD's energies favour large dipoles more than r²SCAN's do, so it probably exaggerates differences between layers. The slab's free faces can set its gap. The melt's height is fixed by an assumed volume for each oxide, which the added thickness mostly repeats.", "note": "This is one small glass. Its step scatters from glass to glass by 0.6 to 1.2 V, depending on the layer, so only the mean of many is a prediction. A state's shares are as our DFT code divides it among the atoms, and another division would give other shares.", "caution": "Some of these results are doubtful; see the notes after them.", "zero_of_the_shifts": "The blank only adds HfO₂ to HfO₂, which should shift nothing, yet its vacuum step lies 0.21 ± 0.05 V from that of the stack with no layer, for an unknown cause. So the zero of these shifts is unsure by about that much, and those from the blank were mostly more negative than the measured ones.", "threshold_shift_of_all_cells_V": {"mean": -0.228, "standard_error": 0.063, "cells": 125, "mean_from_the_stack_with_no_layer": -0.016}, "r2SCAN": {"vacuum_step_hafnia_less_silica_eV": -1.054, "slab_gap_eV": 1.406, "highest_filled_state_shares": {"O": 0.94, "Si": 0.0, "Hf": 0.05, "Nd": 0.0, "U": 0.01}, "lowest_empty_state_shares": {"O": 0.12, "Si": 0.0, "Hf": 0.01, "Nd": 0.0, "U": 0.87}, "threshold_shift_V": 0.066, "largest_force_left_eV_per_angstrom": 0.113, "dopants": {"Nd": {"effective_coordination_number": 3.92, "oxygen_bond_angstrom": 2.295, "share_of_its_oxygens_on_Si": 0.78, "share_of_its_oxygens_on_Hf": 0.22}, "U": {"effective_coordination_number": 4.03, "oxygen_bond_angstrom": 2.005, "share_of_its_oxygens_on_Si": 0.22, "share_of_its_oxygens_on_Hf": 0.67}}, "Si_O_Si_bridges": 41, "oxygens_on_one_Si": 14, "O_O_bonds": 0}, "structure_from_the_learned_potentials": {"cell_angstrom": [10.5, 10.5, 28.0], "elements": "O O O O O O Si O O O O Si O Si O O O O O O Si Si O O O Si O O Si Si O O Si O O O Si Si O O O Si O Si O Si O O O O O Si Si Si O O Si Si O Si O Si O Si O O O Si O O O Si O O O Hf O O O Hf Hf Hf O O O Hf Hf O O O O O O O O O O O Hf O O Hf O Hf O Hf O O Hf Hf O O Hf O O Hf Hf Hf O O O O O Hf Hf Hf O O O O O O Hf O O O Hf Hf O O Hf Hf O O Nd O O O O O U O U O Nd O O", "tags": "1000110101101101010001000110101111010011010010111001100011011011001000101211222212112122121222211111122121122121211221122221211112122112111222121111111111111", "positions_angstrom": [[9.749, 3.779, 12.968], [0.661, 9.747, 8.017], [6.392, 0.08, 5.752], [7.056, 6.276, 7.642], [6.264, 3.047, 11.906], [6.688, 0.646, 10.365], [3.548, 4.322, 8.263], [0.805, 8.344, 12.46], [1.014, 5.761, 5.394], [1.947, 9.034, 10.275], [6.554, 10.199, 12.943], [2.032, 4.522, 5.693], [3.606, 5.43, 9.419], [7.13, 9.728, 9.695], [0.21, 8.219, 5.899], [8.828, 2.028, 9.282], [8.786, 9.761, 6.741], [0.599, 9.192, 19.003], [6.623, 9.384, 8.166], [3.448, 2.837, 8.911], [7.683, 5.137, 8.572], [7.017, 8.728, 12.393], [4.848, 4.446, 7.294], [6.923, 8.059, 5.816], [3.56, 4.6, 5.041], [10.376, 5.806, 9.302], [2.683, 4.386, 11.67], [0.083, 6.417, 7.805], [1.584, 10.174, 9.251], [8.781, 2.547, 7.766], [6.45, 7.598, 13.356], [2.962, 6.996, 11.48], [8.789, 5.085, 13.101], [7.658, 5.226, 11.968], [0.452, 0.403, 5.638], [9.843, 8.517, 14.67], [10.4, 6.648, 6.195], [6.131, 1.59, 6.319], [0.417, 4.341, 9.648], [8.767, 5.872, 9.532], [1.228, 3.154, 5.244], [0.37, 8.034, 15.814], [7.602, 1.926, 6.878], [0.953, 1.858, 6.205], [0.548, 6.838, 10.348], [5.069, 4.354, 5.687], [6.643, 4.433, 9.616], [6.676, 8.591, 10.773], [3.803, 5.656, 15.392], [2.431, 1.623, 6.814], [10.278, 2.245, 7.259], [9.871, 8.008, 13.127], [9.458, 0.786, 10.123], [3.51, 1.493, 8.006], [5.62, 2.829, 5.367], [5.017, 1.381, 7.472], [6.403, 4.512, 11.237], [2.944, 7.001, 15.668], [8.871, 6.285, 5.709], [3.569, 5.542, 11.055], [0.626, 0.816, 10.004], [7.275, 6.494, 6.05], [9.178, 1.222, 11.656], [1.57, 7.754, 11.162], [2.263, 4.556, 7.305], [8.531, 4.134, 7.634], [8.793, 9.891, 9.648], [10.399, 9.663, 6.571], [6.222, 5.468, 5.295], [3.064, 0.186, 8.816], [9.691, 6.407, 13.08], [7.186, 9.444, 6.631], [1.276, 9.194, 16.501], [4.041, 10.206, 22.947], [6.227, 8.959, 17.028], [9.356, 8.014, 18.811], [9.278, 2.559, 20.945], [7.538, 7.765, 22.901], [7.544, 10.208, 22.95], [5.789, 3.806, 22.529], [4.078, 5.169, 17.656], [7.54, 1.148, 21.424], [7.568, 9.134, 19.186], [7.515, 1.341, 19.316], [4.039, 2.513, 22.896], [0.344, 0.292, 17.475], [4.044, 6.393, 21.424], [9.291, 0.029, 21.136], [0.534, 6.579, 19.224], [4.038, 4.956, 22.955], [8.13, 1.948, 14.386], [2.284, 2.552, 20.944], [0.544, 4.952, 22.959], [9.286, 7.806, 20.944], [5.793, 0.03, 21.132], [5.764, 0.964, 17.316], [9.233, 9.511, 17.299], [0.532, 4.067, 15.463], [2.309, 2.694, 18.941], [7.707, 6.673, 19.23], [3.792, 0.783, 15.227], [5.793, 9.058, 22.522], [5.786, 2.556, 20.941], [5.584, 2.604, 18.687], [7.539, 4.957, 22.959], [7.519, 0.03, 17.776], [7.208, 3.791, 18.837], [0.534, 2.51, 22.9], [9.288, 3.807, 22.534], [6.032, 7.683, 18.769], [5.792, 5.277, 21.14], [2.328, 1.357, 17.3], [7.541, 6.396, 21.429], [4.09, 6.741, 19.29], [5.738, 6.301, 17.309], [2.294, 9.055, 22.522], [0.544, 6.39, 21.427], [7.229, 1.353, 12.164], [2.453, 6.671, 17.273], [2.3, 7.802, 20.937], [7.533, 2.514, 22.902], [4.048, 7.763, 22.895], [9.292, 5.28, 21.147], [2.256, 8.035, 18.871], [4.04, 1.144, 21.422], [0.502, 5.169, 17.543], [0.424, 3.892, 19.058], [3.946, 1.449, 19.358], [0.579, 1.351, 19.216], [0.549, 7.761, 22.894], [2.312, 2.69, 13.732], [2.292, 5.274, 21.137], [9.292, 9.059, 22.527], [9.262, 4.21, 17.159], [2.254, 4.031, 17.277], [0.542, 10.202, 22.953], [8.958, 2.973, 18.845], [4.479, 9.94, 16.635], [3.995, 3.973, 19.253], [2.289, 0.026, 21.133], [0.54, 1.142, 21.426], [2.29, 3.806, 22.53], [1.473, 7.099, 15.001], [5.793, 7.805, 20.937], [6.121, 6.245, 15.027], [3.942, 8.255, 15.546], [5.111, 5.43, 11.573], [4.904, 3.496, 16.921], [0.487, 1.439, 15.56], [8.099, 4.843, 14.569], [2.554, 2.314, 15.517], [3.708, 9.246, 18.296], [9.454, 3.005, 15.211], [10.105, 7.062, 16.92], [0.962, 3.117, 11.423], [8.66, 8.746, 12.388], [9.052, 1.57, 17.283]]}, "structure_after_r2SCAN": {"cell_angstrom": [10.5, 10.5, 28.0], "elements": "O O O O O O Si O O O O Si O Si O O O O O O Si Si O O O Si O O Si Si O O Si O O O Si Si O O O Si O Si O Si O O O O O Si Si Si O O Si Si O Si O Si O Si O O O Si O O O Si O O O Hf O O O Hf Hf Hf O O O Hf Hf O O O O O O O O O O O Hf O O Hf O Hf O Hf O O Hf Hf O O Hf O O Hf Hf Hf O O O O O Hf Hf Hf O O O O O O Hf O O O Hf Hf O O Hf Hf O O Nd O O O O O U O U O Nd O O", "tags": "1000110101101101010001000110101111010011010010111001100011011011001000101211222212112122121222211111122121122121211221122221211112122112111222121111111111111", "positions_angstrom": [[9.695, 3.613, 12.894], [0.661, 9.747, 8.017], [6.392, 0.08, 5.752], [7.056, 6.276, 7.642], [6.198, 2.933, 11.845], [6.679, 0.561, 10.344], [3.548, 4.322, 8.263], [0.761, 8.276, 12.396], [1.014, 5.761, 5.394], [1.984, 8.962, 10.236], [6.517, 10.068, 12.906], [2.032, 4.522, 5.693], [3.588, 5.408, 9.439], [7.127, 9.647, 9.69], [0.21, 8.219, 5.899], [8.836, 1.962, 9.265], [8.786, 9.761, 6.741], [0.542, 8.758, 18.786], [6.623, 9.384, 8.166], [3.448, 2.837, 8.911], [7.683, 5.137, 8.572], [6.976, 8.603, 12.346], [4.848, 4.446, 7.294], [6.923, 8.059, 5.816], [3.56, 4.6, 5.041], [10.361, 5.766, 9.281], [2.615, 4.292, 11.668], [0.083, 6.417, 7.805], [1.598, 10.136, 9.252], [8.781, 2.547, 7.766], [6.44, 7.459, 13.3], [2.949, 6.913, 11.53], [8.76, 4.942, 13.028], [7.603, 5.096, 11.93], [0.452, 0.403, 5.638], [9.788, 8.264, 14.568], [10.4, 6.648, 6.195], [6.131, 1.59, 6.319], [0.347, 4.276, 9.596], [8.757, 5.873, 9.537], [1.228, 3.154, 5.244], [0.335, 7.664, 15.629], [7.602, 1.926, 6.878], [0.953, 1.858, 6.205], [0.594, 6.76, 10.313], [5.069, 4.354, 5.687], [6.62, 4.4, 9.578], [6.635, 8.492, 10.726], [3.719, 5.237, 15.134], [2.431, 1.623, 6.814], [10.278, 2.245, 7.259], [9.824, 7.853, 13.001], [9.436, 0.709, 10.114], [3.51, 1.493, 8.006], [5.62, 2.829, 5.367], [5.017, 1.381, 7.472], [6.348, 4.399, 11.191], [2.873, 6.587, 15.43], [8.871, 6.285, 5.709], [3.513, 5.45, 11.076], [0.621, 0.753, 10.036], [7.275, 6.494, 6.05], [9.136, 1.142, 11.641], [1.587, 7.691, 11.134], [2.263, 4.556, 7.305], [8.531, 4.134, 7.634], [8.792, 9.805, 9.651], [10.399, 9.663, 6.571], [6.222, 5.468, 5.295], [3.064, 0.186, 8.816], [9.684, 6.243, 12.924], [7.186, 9.444, 6.631], [1.256, 8.818, 16.311], [3.987, 9.737, 22.714], [6.13, 8.561, 16.808], [9.288, 7.597, 18.598], [9.223, 2.09, 20.713], [7.483, 7.297, 22.669], [7.489, 9.74, 22.717], [5.734, 3.338, 22.297], [4.06, 4.748, 17.423], [7.486, 0.68, 21.192], [7.492, 8.702, 18.94], [7.478, 0.89, 19.071], [3.985, 2.044, 22.664], [0.272, -0.116, 17.261], [3.989, 5.924, 21.191], [9.236, -0.44, 20.903], [0.502, 6.14, 19.002], [3.984, 4.488, 22.722], [7.969, 1.764, 14.258], [2.229, 2.084, 20.712], [0.489, 4.484, 22.727], [9.231, 7.338, 20.711], [5.738, -0.439, 20.9], [5.693, 0.552, 17.065], [9.179, 9.114, 17.104], [0.541, 3.676, 15.284], [2.288, 2.268, 18.719], [7.654, 6.239, 18.98], [3.655, 0.417, 14.991], [5.739, 8.589, 22.289], [5.732, 2.088, 20.709], [5.55, 2.178, 18.458], [7.484, 4.489, 22.726], [7.441, -0.402, 17.525], [7.187, 3.357, 18.637], [0.479, 2.042, 22.667], [9.233, 3.339, 22.301], [5.979, 7.245, 18.52], [5.738, 4.808, 20.907], [2.243, 0.976, 17.039], [7.486, 5.928, 21.197], [4.043, 6.292, 19.042], [5.685, 5.917, 17.016], [2.24, 8.586, 22.29], [0.49, 5.922, 21.194], [7.173, 1.241, 12.14], [2.394, 6.257, 17.034], [2.245, 7.333, 20.705], [7.479, 2.046, 22.67], [3.993, 7.295, 22.662], [9.238, 4.812, 20.914], [2.202, 7.61, 18.658], [3.986, 0.675, 21.189], [0.501, 4.777, 17.347], [0.37, 3.461, 18.813], [3.891, 1.005, 19.104], [0.509, 0.921, 18.982], [0.495, 7.292, 22.661], [2.157, 2.211, 13.443], [2.238, 4.806, 20.904], [9.237, 8.591, 22.294], [9.213, 3.835, 16.922], [2.242, 3.63, 17.08], [0.487, 9.733, 22.72], [8.917, 2.527, 18.644], [4.394, 9.541, 16.413], [3.966, 3.538, 19.024], [2.234, -0.442, 20.901], [0.485, 0.674, 21.194], [2.235, 3.338, 22.297], [1.403, 6.73, 14.773], [5.739, 7.337, 20.705], [5.96, 5.902, 14.726], [3.885, 7.834, 15.322], [5.058, 5.299, 11.604], [4.944, 3.113, 16.715], [0.394, 1.093, 15.305], [8.054, 4.685, 14.484], [2.392, 1.92, 15.247], [3.642, 8.824, 18.064], [9.35, 2.732, 15.089], [10.083, 6.671, 16.716], [0.886, 3.036, 11.333], [8.619, 8.62, 12.301], [8.987, 1.198, 17.014]]}, "notes_on_the_results": {"known_limit": "Where our DFT code holds a lanthanide's 4f shell in the core, it uses pslibrary's PAW files with an added f projector. That projector was set by agreement with VASP, so a repeat in VASP isn't wholly independent. "}, "run_times": ["melt and quench of 2 cells with the learned potential PET-MAD, 64 runs (157 atoms): 1,991 to 5,179 s each on 4 vCPUs (AMD EPYC, Intel Xeon).", "r²SCAN relaxation in our DFT code, 126 runs (157 atoms): 367 to 2,082 s each on 16 vCPUs (AMD EPYC, Intel Xeon).", "HSE06 single point in our DFT code, 4 runs (157 atoms): 545 to 947 s each on 16 vCPUs (AMD EPYC)."]}